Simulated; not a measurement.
{"formula": "CsCuNiF5", "space_group": "Imma", "property": "Bader charges", "method": {"name": "r²SCAN+U (U = 3 eV on Cu and 2.4 eV on Ni), with Bader's analysis of the density", "program": "our DFT code", "known_error": "In our tests on over 100 crystals, our DFT code's and VASP's mean charges of an element differed by 0.01 e in the median, and by about 0.3 e at most, in perchlorates, where our DFT code's match a calculation with all the electrons."}, "notes": ["A Bader charge is not an oxidation state: in a salt it's usually smaller, and in an alloy it also counts how the atoms share the space.", "Our own script averages the atoms' charges, and gives any maximum of the density on a bond between two like atoms of a non-metal or metalloid to those atoms.", "The remaining notes are on the crystal's structure and ground state.", "In our tests on five chlorides and bromides, the gap in r²SCAN with a U was up to 1.5 eV too narrow. We have tested no fluoride, whose gap may be several eV too narrow.", "r²SCAN+U can choose the wrong magnetic order, or give one to a crystal that really has none.", "Where Cu is beyond divalent, the gap and the moments can be false: r²SCAN with a U gave both to LaCuO₃, whose films are paramagnetic metals (Wang et al., arXiv:2504.07369, 2025)."], "structure": {"cell": {"a": 6.423, "b": 7.444, "c": 10.361}, "sites": [["Cs", "4e", 0, 0.25, 0.6204], ["Cu", "4c", 0.25, 0.25, 0.25], ["Ni", "4a", 0, 0, 0], ["F", "4e", 0, 0.25, 0.9249], ["F", "16j", 0.2256, 0.0721, 0.1238]], "relaxed_in": "r²SCAN+U (U = 3 eV on Cu and 2.4 eV on Ni)", "starting_structure": "a guess, made by putting other elements into another crystal's structure, and relaxing or resizing it with learned potentials"}, "values": {"mean_charges_e": {"Cs": 0.94, "Cu": 1.33, "Ni": 1.51, "F": -0.76}, "mean_basin_volumes_Å3": {"Cs": 33.6, "Cu": 11.9, "Ni": 8.7, "F": 13.9}}, "ground_state": {"method": "r²SCAN+U", "program": "our DFT code", "energy_above_hull_meV_per_atom": 6, "magnetic_order": "ferrimagnetic"}, "run_times": {"this_property": ["Our DFT code, r²SCAN+U single point with Bader charges (16 atoms, 144 k-points, spin-polarised): 52 s on 16 vCPUs (Intel Xeon)."]}}